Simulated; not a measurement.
{"title": "SbH₃(g) → SbH₂* + H*, at the two atoms of the upper terrace's last dimer (bare Si and bare Si) on otherwise H-covered Si(001)-2×1 with rebonded SB steps", "sort": "dissociative adsorption", "process": "epitaxy on Si from the vapour, or its doping, pretreatment or contamination", "equation": "SbH₃(g) → SbH₂* + H*", "surface": "H-covered Si(001)-2×1 with rebonded SB steps: a strip of the top layer, three dimers long, that repeats every eight surface spacings. The steps cross its dimer rows, and the lower terrace's first atoms are bonded to their edges. Each dangling bond bears H, except at the reacting site. The site is the two atoms of the upper terrace's last dimer (Si and Si), which are bare. What it costs to uncover a site isn't counted. In the equation, * marks a group on the surface.", "molecules": ["stibine"], "series": [{"series": "dissociative adsorption, as the reaction changes (crystal: Si; face: (001)-2×1 with rebonded SB steps; cover of the other sites: H; at the two atoms of the upper terrace's last dimer (bare Si and bare Si))", "what_changes": "the reaction", "here": "SbH₃(g) → SbH₂* + H*"}, {"series": "dissociative adsorption, as the site changes (reaction: SbH₃(g) → SbH₂* + H*; crystal: Si; face: (001)-2×1 with rebonded SB steps; cover of the other sites: H)", "what_changes": "the site", "here": "at the two atoms of the upper terrace's last dimer (bare Si and bare Si)"}, {"series": "dissociative adsorption, as the cover of the other sites changes (reaction: SbH₃(g) → SbH₂* + H*; crystal: Si; face: (001)-2×1 with rebonded SB steps; at the two atoms of the upper terrace's last dimer (bare Si and bare Si))", "what_changes": "the cover of the other sites", "here": "H"}], "method": {"slab": "The slab has 7 atomic layers, and was built at the bulk's r²SCAN+rVV10 lattice constants. Its lowest two layers are held, as is the underside's ending of H. The top's reconstruction and cover were chosen, and weren't tested against others. For this record DFT relaxed all but the 128 held atoms of the slab's 294 (Si₂₀₄H₉₀), in a periodic cell of 15.37 by 30.75 Å at 90° (4.73 nm²) that is 25 Å high.", "dft": "Plane-wave PAW DFT in our DFT code, with a cutoff of 510 eV (around which the plane waves fade out), the single k-point (0.25, 0.25), Gaussian smearing of 0.02 eV and a dipole correction. Each gas is one molecule in a box, at the same cutoff. Structures were converged on r²SCAN+rVV10's own forces, to 0.03 eV/Å unless a doubt says otherwise, by our optimiser, in which a learned potential only chooses the next point. Each energy is then a single point with a search for lower electronic states, magnetic ones included. The values in HSE06-D3(BJ), rev-vdW-DF2 and RPBE are such single points on r²SCAN+rVV10's structures, and not those methods' own minima or saddles. RPBE has no dispersion term, so can put a state that dispersion binds, as it does a large adsorbed molecule, far too high.", "search": "Paths were searched with the potential PET-MAD (PET-MAD-S 1.6, learned from r²SCAN without spin), with D3(BJ) added. From 2 choices of reacting atoms it relaxed 121 poses with the bonds half made, tried to climb from 16 of them to saddles, and drove the bonds from 10 other starts, and found 12 paths, repeats included. 6 of the lowest paths were then tried in DFT. The record gives one that runs downhill from the gas if there is one, and otherwise the lowest, preferring those without side reactions. Each saddle has a negative curvature in DFT, and was followed down on both sides. A lower path, or another reaction altogether, may exist. Any barrier between the gas and the path's start wasn't searched for in DFT.", "clusters": "A value “on a cluster” is the slab's in HSE06-D3(BJ), plus the named method's less HSE06-D3(BJ)'s on H15SbSi9, which is cut from each structure around the reacting atoms, with H on its 12 cut bonds. A gas is its own cluster. Those runs are our DFT code's, all-electron and scalar-relativistic, with the functionals in x2c-TZVPPall with added diffuse functions, and with no counterpoise correction. CCSD(T) is on restricted Hartree–Fock orbitals, with a frozen core and frozen natural orbitals, in x2c-TZVPPall, and MP2 adds the step to x2c-QZVPPall with diffuse functions, without extrapolating. Whatever the cluster leaves out, such as most of a molecule's binding by dispersion, stays the hybrid's. As a test of the cut, the change from r²SCAN+rVV10 to HSE06-D3(BJ) in the reaction energy differs by 0.02 eV between cluster and slab, or 1% of that value.", "zero_point_terms": "They are harmonic, from the vibrations of 10 atoms at and around the reacting bonds, with all the others held. Each is for r²SCAN+rVV10's own states, and needn't suit a method whose value is between others."}, "known_errors": ["This sort of step missed our check against measurements. Against 3 measured activation energies of hydrides' and HCl's sticking on Si(001) and Ge(001), with zero-point terms added and the lowest of our mechanisms for each, r²SCAN+rVV10 was off by 0.33 eV on average (98% of their mean size), and too low in each. On the same structures the error was 0.26 eV (77%) in HSE06-D3(BJ), 0.21 eV (62%) in rev-vdW-DF2, 0.19 eV (57%) in RPBE. An apparent activation energy of sticking is only a rough measure of the saddle's energy from the gas.", "In 94 random steps of this kind, a second search with two to four times the tries found a path more than 0.1 eV lower, or one with no barrier, in 6, where barriers averaged 1.0 eV. Six slower ones hadn't ended, and neither search can find a mechanism that wasn't among its routes.", "On our structures, mostly of non-metals, VASP's single points repeated 133 of r²SCAN+rVV10's barriers to 0.008 eV on average (1% of their mean size), and 159 reaction energies to 0.012 eV (1%). A finer k-mesh moved such values by under 0.01 eV on average (under 1%), and by 0.17 eV at most.", "Energies are electronic ones, extrapolated to no smearing, with no zero-point, thermal or entropy terms and no spin–orbit coupling. They hold for this slab and coverage, and the slab's size wasn't varied for this case."], "doubts": ["Some of these results are doubtful; see the notes after them."], "reacting_bonds": {"site_and_mechanism": "SbH₂ goes to a surface Si atom and H to the other", "bonds_to_form": ["Sb295–Si4", "H296–Si3"], "bonds_to_break": ["Sb295–H296"]}, "outcome": "One saddle was found on the path.", "values": [{"quantity": "barrier", "definition": "The energy of the saddle less that of the path's start.", "eV": {"r²SCAN+rVV10": 0.1, "CCSD(T) on a cluster": 0.16, "HSE06-D3(BJ)": 0.06, "rev-vdW-DF2": 0.11, "RPBE": 0.13, "ωB97M-V on a cluster": 0.18}, "agreement": "The slab's 3 methods with dispersion span 0.05 eV.", "zero_point_term_to_add_eV": {"r²SCAN+rVV10": -0.03}}, {"quantity": "saddle's energy from the gas", "definition": "The energy of the saddle less that of the reactants apart. It's negative where the saddle lies below the gas's level.", "eV": {"r²SCAN+rVV10": -0.23, "CCSD(T) on a cluster": -0.07, "HSE06-D3(BJ)": -0.39, "rev-vdW-DF2": -0.25, "RPBE": 0.17, "ωB97M-V on a cluster": -0.18}, "agreement": "The slab's 3 methods with dispersion agree on the sign, and span 0.16 eV, or 70% of r²SCAN+rVV10's value. RPBE, without dispersion, has the opposite sign to r²SCAN+rVV10.", "zero_point_term_to_add_eV": {"r²SCAN+rVV10": -0.01}}, {"quantity": "reverse barrier", "definition": "The energy of the saddle less that of the path's end.", "eV": {"r²SCAN+rVV10": 2.39, "CCSD(T) on a cluster": 2.55, "HSE06-D3(BJ)": 2.35, "rev-vdW-DF2": 2.17, "RPBE": 2.27, "ωB97M-V on a cluster": 2.58}, "agreement": "The slab's 3 methods with dispersion span 0.22 eV, or 9% of r²SCAN+rVV10's value.", "zero_point_term_to_add_eV": {"r²SCAN+rVV10": -0.09}}, {"quantity": "largest rise", "definition": "Each method's own largest rise from one state to a later one, between the reactants and the products, among the states that it calculated. In r²SCAN+rVV10 it's from the path's start to the saddle.", "eV": {"r²SCAN+rVV10": 0.1, "CCSD(T) on a cluster": 0.16, "HSE06-D3(BJ)": 0.06, "rev-vdW-DF2": 0.11, "RPBE": 0.17, "ωB97M-V on a cluster": 0.18}, "agreement": "The slab's 3 methods with dispersion span 0.05 eV.", "zero_point_term_to_add_eV": {"r²SCAN+rVV10": -0.03}}, {"quantity": "adsorption energy", "definition": "The energy of the path's start less that of the reactants apart. It's negative where the gas binds, before it reacts. Only places near the reacting sites were searched.", "eV": {"r²SCAN+rVV10": -0.33, "CCSD(T) on a cluster": -0.23, "HSE06-D3(BJ)": -0.46, "rev-vdW-DF2": -0.36, "RPBE": 0.03, "ωB97M-V on a cluster": -0.36}, "agreement": "The slab's 3 methods with dispersion agree on the sign, and span 0.13 eV, or 39% of r²SCAN+rVV10's value.", "zero_point_term_to_add_eV": {"r²SCAN+rVV10": 0.02}}, {"quantity": "reaction energy", "definition": "The energy of the path's end less that of the reactants apart. It's negative where the step releases energy. The product is the minimum in which this path ends, and may not be the lowest.", "eV": {"r²SCAN+rVV10": -2.62, "CCSD(T) on a cluster": -2.62, "HSE06-D3(BJ)": -2.75, "rev-vdW-DF2": -2.42, "RPBE": -2.11, "ωB97M-V on a cluster": -2.76}, "agreement": "The slab's 3 methods with dispersion agree on the sign, and span 0.33 eV, or 13% of r²SCAN+rVV10's value. RPBE, without dispersion, has the same sign as r²SCAN+rVV10.", "zero_point_term_to_add_eV": {"r²SCAN+rVV10": 0.08}}], "rate_constants": {"about": "log₁₀ of rates in s⁻¹ over one saddle at one site, by harmonic transition-state theory. Each takes its method's energies, and r²SCAN+rVV10's quantum vibrations of the atoms that the zero-point terms cover, with those under 50 cm⁻¹ raised to that. The spread is that of the methods with dispersion. It isn't the whole error, since tunnelling, other paths, anharmonic motion and the other atoms' entropy are left out. None is given where a barrier is too low for the theory, or from a molecule that the method binds by under 3kT. They haven't been checked against measurements, and aren't rates of growth or etching.", "tables": [{"of": "From the gas over the saddle. It's for a free site and an ideal gas at 1 Torr, and holds while adsorbed molecules mostly desorb again. None is given where they would mostly fill the site.", "rates": [{"celsius": 400, "log10_per_second": {"r²SCAN+rVV10": 3.8, "CCSD(T) on a cluster": 2.6, "HSE06-D3(BJ)": null, "rev-vdW-DF2": 3.9, "RPBE": 0.8, "ωB97M-V on a cluster": 3.4}}, {"celsius": 600, "log10_per_second": {"r²SCAN+rVV10": 3.6, "CCSD(T) on a cluster": 2.6, "HSE06-D3(BJ)": 4.5, "rev-vdW-DF2": 3.7, "RPBE": 1.3, "ωB97M-V on a cluster": 3.2}, "spread_in_decades": 1.9}, {"celsius": 800, "log10_per_second": {"r²SCAN+rVV10": 3.5, "CCSD(T) on a cluster": 2.7, "HSE06-D3(BJ)": 4.2, "rev-vdW-DF2": 3.5, "RPBE": 1.6, "ωB97M-V on a cluster": 3.2}, "spread_in_decades": 1.5}, {"celsius": 1000, "log10_per_second": {"r²SCAN+rVV10": 3.4, "CCSD(T) on a cluster": 2.8, "HSE06-D3(BJ)": 4.1, "rev-vdW-DF2": 3.5, "RPBE": 1.8, "ωB97M-V on a cluster": 3.2}, "spread_in_decades": 1.3}]}, {"of": "From the path's start over the saddle. The molecule can desorb instead, so this doesn't rank gases by how readily they react.", "rates": [{"celsius": 400, "log10_per_second": {"r²SCAN+rVV10": 12.0, "CCSD(T) on a cluster": 11.5, "HSE06-D3(BJ)": 12.2, "rev-vdW-DF2": 11.9, "RPBE": null, "ωB97M-V on a cluster": 11.3}, "spread_in_decades": 0.9}, {"celsius": 600, "log10_per_second": {"r²SCAN+rVV10": 12.1, "CCSD(T) on a cluster": null, "HSE06-D3(BJ)": 12.3, "rev-vdW-DF2": 12.1, "RPBE": null, "ωB97M-V on a cluster": 11.6}}, {"celsius": 800, "log10_per_second": {"r²SCAN+rVV10": 12.2, "CCSD(T) on a cluster": null, "HSE06-D3(BJ)": 12.4, "rev-vdW-DF2": 12.2, "RPBE": null, "ωB97M-V on a cluster": 11.8}}, {"celsius": 1000, "log10_per_second": {"r²SCAN+rVV10": null, "CCSD(T) on a cluster": null, "HSE06-D3(BJ)": 12.4, "rev-vdW-DF2": 12.2, "RPBE": null, "ωB97M-V on a cluster": 11.9}}]}, {"of": "Backwards from the path's end over the saddle.", "rates": [{"celsius": 400, "log10_per_second": {"r²SCAN+rVV10": -3.9, "CCSD(T) on a cluster": -5.1, "HSE06-D3(BJ)": -3.6, "rev-vdW-DF2": -2.3, "RPBE": -3.0, "ωB97M-V on a cluster": -5.3}, "spread_in_decades": 3.0}, {"celsius": 600, "log10_per_second": {"r²SCAN+rVV10": 0.1, "CCSD(T) on a cluster": -0.8, "HSE06-D3(BJ)": 0.3, "rev-vdW-DF2": 1.4, "RPBE": 0.8, "ωB97M-V on a cluster": -1.0}, "spread_in_decades": 2.4}, {"celsius": 800, "log10_per_second": {"r²SCAN+rVV10": 2.6, "CCSD(T) on a cluster": 1.9, "HSE06-D3(BJ)": 2.8, "rev-vdW-DF2": 3.7, "RPBE": 3.2, "ωB97M-V on a cluster": 1.7}, "spread_in_decades": 2.0}, {"celsius": 1000, "log10_per_second": {"r²SCAN+rVV10": 4.4, "CCSD(T) on a cluster": 3.8, "HSE06-D3(BJ)": 4.5, "rev-vdW-DF2": 5.3, "RPBE": 4.9, "ωB97M-V on a cluster": 3.6}, "spread_in_decades": 1.7}]}]}, "notes": ["HSE06-D3(BJ)'s values, and those on a cluster that build on them, are less sure, since the program warned of the path's start (dispersion reference change)."], "states": {"about": "All of these are r²SCAN+rVV10's, unless a key names another method. An atom's number is its place in the cell, and a bonded neighbour is any atom within about 1.3 times the sum of the covalent radii, which at a saddle can be a mere contact. Energies count from the surface before the step, with any arriving gas far away. An imaginary wavenumber is from DFT's curvature along a direction that the optimiser's model gave, so its size is a lower limit. Stiff vibrations are the harmonic ones above 1300 cm⁻¹, of the atoms around the reacting bonds alone. Bader's charges are left out where their basins were doubtful, and on a slab with covalent bonds between like atoms, where their signs can mislead. Löwdin's are on another scale, and are too positive by the electrons that their orbitals miss, as their mean shows. Atoms' moments are Hirshfeld's. A slab's gap and edges are those of the whole thin slab at its k-points, surface states and underside included, so they aren't the material's own. Those points omit Γ, so they can overstate even the slab's gap, and serve only to compare states. Where a molecule has no bound empty level, its LUMO is a state of its box. The dipole is the whole cell's, and is positive where its positive end is on top.", "in_order": [{"state": "the surface before the step", "is": "a minimum", "bonded_neighbours_Å": {"Si3": "Si4 2.25, Si27 2.40, Si31 2.41", "Si4": "Si3 2.25, Si32 2.42, Si28 2.43"}, "loewdin_charges_e": {"Si3": 0.1, "Si4": -0.06, "mean of all atoms": 0.04}, "moments_muB": {"cell": 0.0, "Si4": -0.17, "Si3": 0.15}, "gap_eV": {"r²SCAN+rVV10": 0.88, "HSE06-D3(BJ)": 1.2}, "band_edges_from_the_vacuum_eV": {"r²SCAN+rVV10": {"highest_filled": -4.82, "lowest_empty": -3.94}, "HSE06-D3(BJ)": {"highest_filled": -4.94, "lowest_empty": -3.75}}, "dipole_e_Å": 0.43}, {"state": "the arriving gas", "is": "a molecule of SbH₃", "lengths_Å": {"Sb295–H296": 1.71}, "stiff_vibrations_per_cm": [1952, 1958, 1958], "bonded_neighbours_Å": {"Sb295": "H298 1.71, H297 1.71, H296 1.71", "H296": "Sb295 1.71"}, "loewdin_charges_e": {"Sb295": 0.31, "H296": -0.06, "mean of all atoms": 0.04}, "homo_lumo_gap_eV": {"r²SCAN+rVV10": 6.06, "HSE06-D3(BJ)": 6.45}}, {"state": "the path's start", "is": "a minimum", "energy_eV": -0.33, "lengths_Å": {"Sb295–Si4": 3.4, "H296–Si3": 3.35, "Sb295–H296": 1.8}, "stiff_vibrations_per_cm": [1504, 1925, 1967], "bonded_neighbours_Å": {"Si3": "Si4 2.34, Si31 2.47, Si27 2.47", "Si4": "H296 1.84, Si3 2.34, Si28 2.43, Si32 2.45", "Sb295": "H297 1.71, H298 1.72, H296 1.80", "H296": "Sb295 1.80, Si4 1.84"}, "loewdin_charges_e": {"Si3": -0.17, "Si4": 0.2, "Sb295": 0.47, "H296": -0.07, "mean of all atoms": 0.04}, "gap_eV": {"r²SCAN+rVV10": 0.89, "HSE06-D3(BJ)": 1.24}, "dipole_e_Å": 0.74, "other_bonds_since_the_reactants": "Si4–H296 formed"}, {"state": "the saddle", "is": "a saddle", "energy_eV": -0.23, "lengths_Å": {"Sb295–Si4": 2.8, "H296–Si3": 2.4, "Sb295–H296": 2.03}, "angles_deg": {"H296–Sb295–Si4": 35, "Sb295–H296–Si3": 170}, "imaginary_wavenumber_per_cm": 299, "stiff_vibrations_per_cm": [1478, 1920, 1931], "bonded_neighbours_Å": {"Si3": "Si4 2.44, Si31 2.49, Si27 2.49", "Si4": "H296 1.64, Si3 2.44, Si28 2.45, Si32 2.46, Sb295 2.80", "Sb295": "H297 1.72, H298 1.72, H296 2.03, Si4 2.80", "H296": "Si4 1.64, Sb295 2.03"}, "loewdin_charges_e": {"Si3": -0.18, "Si4": 0.16, "Sb295": 0.43, "H296": 0.04, "mean of all atoms": 0.04}, "gap_eV": {"r²SCAN+rVV10": 0.97, "HSE06-D3(BJ)": 1.33}, "dipole_e_Å": 0.66}, {"state": "the path's end", "is": "a minimum", "energy_eV": -2.62, "lengths_Å": {"Sb295–Si4": 2.6, "H296–Si3": 1.49, "Sb295–H296": 3.99}, "stiff_vibrations_per_cm": [1924, 1931, 2154], "bonded_neighbours_Å": {"Si3": "H296 1.49, Si4 2.42, Si27 2.44, Si31 2.46", "Si4": "Si3 2.42, Si28 2.44, Si32 2.45, Sb295 2.60", "Sb295": "H298 1.71, H297 1.71, Si4 2.60", "H296": "Si3 1.49"}, "loewdin_charges_e": {"Si3": 0.17, "Si4": 0.03, "Sb295": 0.24, "H296": -0.04, "mean of all atoms": 0.04}, "gap_eV": {"r²SCAN+rVV10": 1.42, "HSE06-D3(BJ)": 1.85}, "dipole_e_Å": 0.49}]}, "structures": {"about": "Positions in Å of the reacting groups and the atoms that hold them, with the vacuum along +z. The slab is periodic in its plane, so two bonded atoms may be printed a cell apart. The minima and saddles are r²SCAN+rVV10's.", "the path's start": "Si3 8.28 15.06 15.11; Si4 10.56 15.07 14.58; Si27 7.75 13.17 13.60; Si28 11.48 13.07 13.54; Si31 7.81 17.13 13.83; Si32 11.41 17.23 13.78; Sb295 12.31 15.99 17.34; H296 11.46 14.92 16.17; H297 10.82 16.72 17.73; H298 12.08 14.79 18.54", "the saddle": "Si3 8.23 15.06 15.14; Si4 10.62 15.09 14.64; Si27 7.76 13.17 13.59; Si28 11.46 13.07 13.54; Si31 7.82 17.13 13.83; Si32 11.40 17.25 13.77; Sb295 12.28 15.18 16.89; H296 10.35 15.11 16.26; H297 11.56 16.43 17.81; H298 11.60 13.98 17.90", "the path's end": "Si3 8.40 15.07 14.90; Si4 10.82 15.07 14.90; Si27 7.75 13.13 13.57; Si28 11.47 13.14 13.56; Si31 7.80 17.18 13.81; Si32 11.41 17.18 13.79; Sb295 11.80 15.14 17.30; H296 7.93 15.07 16.32; H297 10.70 16.37 17.75; H298 10.72 13.92 17.84"}, "notes_on_the_results": {"doubts": ["Another proposed path, which might be lower, came to nothing in DFT. The path has a hump, at which no saddle was found.", "One of the potential's lowest adsorbed complexes reacted as DFT relaxed it, by this step or another, so there may be a way with no barrier, or a deeper well before the saddle."]}, "run_times": ["relaxations with the learned potential PET-MAD and D3(BJ) (294 atoms): 118 s on 8 vCPUs (AMD EPYC).", "search for the step's paths with the learned potential PET-MAD and D3(BJ) (298 atoms): 7,601 s on 16 vCPUs (AMD EPYC).", "r²SCAN+rVV10 relaxation in our DFT code, with the learned potential PET-MAD choosing the steps, 3 runs (294 to 298 atoms): 231 to 2,216 s each on 16 vCPUs (AMD EPYC).", "a run of our DFT code that needed more memory, 14 runs (294 to 298 atoms): 114 to 6,858 s each on 16 vCPUs (AMD EPYC, Intel Xeon).", "r²SCAN+rVV10 single point in our DFT code, with a search for lower electronic states, 8 runs (294 to 298 atoms): 254 to 1,574 s each on 32 vCPUs (AMD EPYC, AMD EPYC 9755, Intel Xeon).", "r²SCAN+rVV10 relaxation of a molecule in our DFT code, with the learned potential PET-MAD choosing the steps (4 atoms): 17 s on 8 vCPUs (AMD EPYC).", "r²SCAN+rVV10 single point of a molecule in our DFT code, with a search for lower electronic states (4 atoms): 16 s on 8 vCPUs (AMD EPYC).", "r²SCAN+rVV10 search for saddles and their ends in our DFT code, with the learned potential PET-MAD choosing the steps (298 atoms): 51,954 s on 32 vCPUs (Intel Xeon).", "r²SCAN+rVV10 relaxation in our DFT code, with the learned potential PET-MAD choosing the steps, 3 runs (298 atoms): 1,820 to 5,144 s each on 32 vCPUs (AMD EPYC, Intel Xeon).", "rev-vdW-DF2 single point of a molecule in our DFT code, with a search for lower electronic states (4 atoms): 13 s on 8 vCPUs (AMD EPYC).", "RPBE single point of a molecule in our DFT code, with a search for lower electronic states (4 atoms): 8 s on 8 vCPUs (AMD EPYC).", "HSE06-D3(BJ) single point of a molecule in our DFT code, with a search for lower electronic states (4 atoms): 15 s on 8 vCPUs (AMD EPYC).", "rev-vdW-DF2 single point in our DFT code, with a search for lower electronic states (294 atoms): 308 s on 32 vCPUs (AMD EPYC).", "RPBE single point in our DFT code, with a search for lower electronic states (294 atoms): 599 s on 16 vCPUs (Intel Xeon).", "HSE06-D3(BJ) single point in our DFT code, with a search for lower electronic states (294 atoms): 80 s on one H100.", "rev-vdW-DF2 single points on 3 structures in our DFT code, with a search for lower electronic states (298 atoms): 754 s on 32 vCPUs (Intel Xeon).", "RPBE single points on 3 structures in our DFT code, with a search for lower electronic states (298 atoms): 1,337 s on 16 vCPUs (Intel Xeon).", "HSE06-D3(BJ) single points on 3 structures in our DFT code, with a search for lower electronic states (298 atoms): 163 s on one H100.", "r²SCAN+rVV10 force constants by finite differences in our DFT code, 4 runs (294 to 298 atoms): 1,394 to 3,992 s each on 16 vCPUs (AMD EPYC, AMD EPYC 9755, Intel Xeon, Intel Xeon 6975P-C).", "r²SCAN+rVV10 force constants by finite differences in our DFT code (4 atoms): 52 s on 8 vCPUs (AMD EPYC).", "single points of a molecule or a capped cluster in HSE06-D3(BJ), ωB97M-V, r²SCAN+rVV10, in a triple-zeta basis, in our DFT code, 5 runs (4 to 25 atoms): 6 to 43 s each on 8 vCPUs (AMD EPYC).", "CCSD(T) of a molecule or a capped cluster in a triple-zeta basis, with MP2 in a quadruple-zeta one, in our DFT code, 4 runs (21 to 25 atoms): 117 to 713 s each on 32 vCPUs (AMD EPYC, Intel Xeon).", "CCSD(T) of a molecule or a capped cluster in a triple-zeta basis, with MP2 in a quadruple-zeta one, in our DFT code (4 atoms): 7 s on 8 vCPUs (AMD EPYC)."]}